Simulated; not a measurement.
{"formula": "KDy(CO3)2", "space_group": "C2/c", "property": "refractive index and optical absorption", "method": {"name": "r²SCAN by independent particles, moved to HSE06's gap, without excitons, local fields, phonons or spin–orbit coupling", "program": "our DFT code"}, "notes": ["Local fields, which are strong in a molecule or a molecular ion, would lower the index most along its bonds, and can halve the birefringence, though they hardly changed a carbonate's. The 4f electrons of Dy are held in the core, so every transition from or to them is missing, and the real crystal can absorb light below these onsets.", "The onsets share the error of HSE06's gap. In our tests on 19 crystals other than halides to which it gave over 6 eV, HSE06 missed the measured gap, mostly an edge of absorption, by 0.65 eV on average, and was usually too narrow.", "Coordinates of k are in the reciprocal axes of the conventional cell.", "The remaining notes are on the crystal's structure and ground state.", "Dy is calculated as trivalent, with its 4f electrons held in the core, so their moment and levels are left out. Its PAW file is pslibrary's, regenerated with an added f projector that was set by agreement with VASP.", "The gap in r²SCAN is usually too narrow, but the 4f levels that are left out, above all Pr's and Tb's, can really lie inside a wide gap, and make the real one narrower still."], "structure": {"cell": {"a": 8.379, "b": 9.544, "c": 6.902, "beta": 110.15}, "sites": [["K", "4e", 0, 0.1229, 0.25], ["Dy", "4e", 0, 0.5936, 0.25], ["C", "8f", 0.231, 0.3754, 0.2549], ["O", "8f", 0.0846, 0.3828, 0.1048], ["O", "8f", 0.1739, 0.2306, 0.7239], ["O", "8f", 0.232, 0.0215, 0.6185]], "relaxed_in": "r²SCAN", "starting_structure": "a calculated one from the Materials Project"}, "values": {"refractive_index_at_long_wavelengths": 1.64, "electronic_permittivity": 2.68, "refractive_index_at_589_nm": 1.65, "refractive_index_at_589_nm_by_polarisation": {"at 25° from c": 1.56, "along b": 1.69, "at 45° from a": 1.69}, "birefringence_at_long_wavelengths": 0.123, "birefringence_at_589_nm": 0.128, "abbe_number": 62, "onset_of_direct_absorption_at_1_per_μm_eV": 7.06, "onset_above_band_gap_eV": 0.82, "onset_of_direct_absorption_at_10_per_μm_eV": 7.69, "direct_absorption_at_589_nm_per_μm": 0, "efficiency_of_an_ideal_solar_cell_0.5_μm_thick_by_direct_absorption_percent": 0.0}, "ground_state": {"method": "r²SCAN", "program": "our DFT code", "energy_above_hull_meV_per_atom": 0, "magnetic_order_without_4f_moments": "none"}, "notes_on_the_results": {"notes": ["Every transition is moved up by 1.28 eV, which makes the least direct gap 6.24 eV, as in HSE06. That is also its band gap.", "The transition across r²SCAN's least direct gap, at the zone-boundary point k = (0, 1, 0), is forbidden or nearly so: its Kane energy 2|p|²/m is under 0.01 eV. The first transition at that point whose mean Kane energy is 1 eV or more lies 1.10 eV higher.", "Direct absorption that is under 1 per μm, but can still matter in a thick piece, begins at the least direct gap of 6.24 eV.", "Some polarisation reaches 1 per μm at 6.78 eV, and at 7.29 eV all of them do, a spread of 0.51 eV. The first polarisation lies at 53° from c and the last at 10° from c, 64° apart.", "Up to 13 eV, the mean ε₂, smoothed, has a peak of 3.7 at 9.2 eV."], "on_the_method": {"known_error": "We have no test with 4f electrons held in the core, and in our tests on 54 other crystals with direct gaps over 1.2 eV, it missed the refractive index measured below the gap by 3% on average."}}, "run_times": {"this_property": ["Our DFT code, HSE06 single point with band energies (20 atoms, 3×3×3 k-mesh, bands at 5 k-points): 78 s on 16 vCPUs (AMD EPYC).", "Our DFT code, r²SCAN single point with independent-particle optics, 2 runs (20 atoms, 84 k-points): 33 s (1 k-point for the optics, 47 empty bands) and 9.4 min (68 empty bands) on 4 vCPUs (AMD EPYC).", "Together these used 61 vCPU-minutes."]}}